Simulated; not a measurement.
{"formula": "Sr2CaAg2", "space_group": "P4/mbm", "property": "surface energy and work function", "of": {"face": "(2 0 1)", "termination": "Ag, with Sr at 0.26 Å beneath it as cut"}, "method": {"name": "r²SCAN on a slab", "program": "dft", "known_error": "In our r²SCAN tests, work functions were 0.2 eV too low on average and up to 0.7 (37 faces of 16 crystals), and five elements' mean surface energies within 21% of measurement; compounds' are untested."}, "notes": ["The surface stress is rough: in our test on one face of a metal, it went from 0.8 to 1.9 N/m with the mesh and the thickness.", "The cut breaks 11.4 Sr–Ag (3.39 to 3.40 Å), 7.6 Sr–Ca (3.89 Å) and 3.8 Ca–Ag (3.35 Å) bonds per nm², for the two new faces together.", "The slab is bare and stoichiometric. A learned potential (PET-OMat) chose its cut and starting positions, from which r²SCAN relaxed it. A reconstruction may have been missed, and no other thickness was tried."], "values": {"surface_energy_J_per_m2": 0.55, "work_function_eV": 2.8, "tensile_surface_stress_averaged_over_directions_N_per_m": 0.1, "outer_atoms_move_out_from_slab_middle_A": {"Ag": -0.28}}, "structure": {"cell": {"a": 8.428, "c": 4.621}, "sites": [["Sr", "4g", 0.1692, 0.6692, 0], ["Ca", "2b", 0, 0, 0.5], ["Ag", "4h", 0.378, 0.878, 0.5]], "relaxed_in": "r²SCAN", "starting_structure": "a calculated one from the Open Quantum Materials Database", "slab": {"atoms": 40, "thickness_A": 12.5, "surface_cell": {"a": 8.43, "b": 12.51, "gamma": 90.0}}}, "ground_state": {"method": "r²SCAN", "program": "dft", "energy_above_hull_meV_per_atom": 4, "magnetic_order": "none"}, "run_times": {"this_property": ["The learned potential PET-OMat, first guess at the structure, which DFT may not use (10 atoms): 12 s on 4 vCPUs (Intel Xeon).", "The learned potential PET-OMat, screening and relaxations of candidate slabs, 3 runs (at most 112 atoms): from 49 s (1 face) to 2.8 min (11 faces) on 16 vCPUs (AMD EPYC), summing to 4.7 min.", "r²SCAN relaxation in a fixed cell, 5 runs (cell with vacuum, 4 steps): from 58 s (20 atoms, 40 k-points) to 1.9 min (30 atoms, 32 k-points) on 16 vCPUs (Intel Xeon), summing to 7.0 min.", "r²SCAN single point, 9 runs: from 23 s (10 atoms, 672 k-points) to 2.1 min (30 atoms, 60 k-points, cell with vacuum) on 16 vCPUs (Intel Xeon), summing to 11 min.", "Together these used 6.1 vCPU-hours.", "These runs were for 5 cuts of its faces together."]}}